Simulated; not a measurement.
{"formula": "HgRh2Se4", "space_group": "Fd-3m", "property": "effective masses", "method": {"name": "r²SCAN without spin–orbit coupling or phonons, as the bare bands' conductivity masses, averaged over each edge's carriers at 300 K", "program": "The DFT code and BoltzTraP2 26.3.1", "known_error": "We have no test on the edges of a gap that may lie between d levels, whose masses depend strongly on the functional."}, "notes": ["The distance to the next band is the least at one k-point, among the states within 0.1 eV of the edge.", "Spin–orbit coupling on its heavy atoms can change the masses markedly.", "Coordinates of k are in the reciprocal axes of the conventional cell."], "caution": "Some of these results are doubtful; see the notes after them.", "values": {"electron_mass_mₑ": 0.31, "electron_density_of_states_mass_mₑ": 0.95, "effective_density_of_conduction_states_at_300_K_per_cm3": 2.3e+19, "conduction_bottom_at": "near k = (0.77, 0, 0)", "distance_to_the_next_conduction_band_eV": 0.3, "hole_mass_mₑ": 2.0, "hole_density_of_states_mass_mₑ": 10, "effective_density_of_valence_states_at_300_K_per_cm3": 8.2e+20, "valence_top_at": "near k = (0.5, 0.5, 0)", "distance_to_the_next_valence_band_eV": 0.0}, "structure": {"origin_choice": 2, "cell": {"a": 10.717}, "sites": [["Hg", "8a", 0.125, 0.125, 0.125], ["Rh", "16d", 0.5, 0.5, 0.5], ["Se", "32e", 0.268, 0.268, 0.268]], "relaxed_in": "r²SCAN", "starting_structure": "a calculated one, made by putting other elements into a structure from the Materials Project or the Crystallography Open Database and relaxing it with the learned potential PET-OMat"}, "ground_state": {"method": "r²SCAN", "program": "dft", "energy_above_hull_meV_per_atom": 2, "magnetic_order": "none"}, "notes_on_the_results": {"notes": ["HSE06 puts the valence top at Γ, so the holes' masses may differ from these.", "The gap of these bands, 0.41 eV, is well under HSE06's with spin–orbit coupling, 0.79, but HSE06 can overstate the gaps of such compounds, so either may be the nearer.", "The remaining notes are on the crystal's structure and ground state.", "In r²SCAN, a gap as narrow as this crystal's is often half the real one, or less."]}, "run_times": {"this_property": ["r²SCAN single point with band energies, 2 runs (14 atoms, 4×4×4 k-mesh): 8 s (bands at 2 k-points) and 14 s (bands at 16 k-points) on 4 vCPUs (Intel Xeon).", "r²SCAN single point with band energies, 5 runs (14 atoms, 4×4×4 k-mesh): from 17 s (bands at 105 k-points) to 1.8 min (bands at 320 k-points) on 16 vCPUs (Intel Xeon), summing to 3.7 min.", "BoltzTraP2, band interpolation and Boltzmann transport (14 atoms, 6 bands, 415 irreducible k-points): 12 s on 4 vCPUs (AMD EPYC).", "Together these used 61 vCPU-minutes."]}}